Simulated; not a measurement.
{"material": "amorphous Ni₇₁Nb₂₉", "nominal_atomic_percent": {"Nb": 29.0, "Ni": 71.0}, "how_its_cells_were_made": "The learned potential PET-MAD-S 1.6 cooled 6 melts of about 100 atoms (starting temperature 1800 to 2000 K) at 14 to 46 K/ps, with its pressure corrected to DFT's, to 45% of their starting temperature, and then to 300 K in a few ps. VASP, in r²SCAN at one k-point, with collinear spin from a ferromagnetic start, then relaxed each glass's atoms and volume at 0 K. So fast a quench leaves more disorder than a real glass has, and the composition may really crystallise or unmix.", "cell": "Number 2 of 6. One cell's values scatter about the glass's.", "atoms_in_the_cell": {"Nb": 30, "Ni": 73}, "structure": {"method": "A learned potential's quench, relaxed in r²SCAN by VASP.", "cubic_cell_side_angstrom": 10.903, "positions_angstrom": {"Nb": [[3.89, 1.22, 2.73], [10.73, 8.84, 3.32], [5.2, 3.98, 2.64], [7.17, 9.7, 0.38], [10.77, 0.72, 4.17], [10.79, 5.18, 8.03], [0.38, 10.76, 1.27], [4.91, 7.83, 10.78], [3.74, 4.95, 10.68], [7.34, 10.78, 8.55], [6.97, 5.46, 9.73], [3.58, 8.04, 8.08], [9.78, 3.17, 5.44], [5.38, 1.21, 10.66], [6.25, 6.98, 6.49], [0.71, 7.18, 0.93], [2.03, 3.99, 6.19], [9.12, 7.35, 4.92], [7.97, 4.53, 1.52], [0.85, 0.84, 9.26], [9.21, 0.64, 6.57], [1.59, 7.29, 5.92], [6.48, 10.61, 3.1], [10.77, 4.22, 1.39], [6.83, 2.52, 6.38], [4.44, 6.75, 3.94], [4.42, 3.5, 8.25], [9.12, 8.09, 9.47], [4.27, 0.08, 5.42], [7.11, 6.23, 3.54]], "Ni": [[9.62, 8.8, 0.99], [6.79, 0.06, 5.82], [1.45, 2.0, 2.43], [0.48, 6.27, 3.25], [2.07, 10.52, 3.06], [10.25, 7.58, 7.18], [3.72, 2.7, 0.76], [5.73, 5.87, 1.25], [0.48, 9.26, 10.21], [3.3, 1.27, 9.38], [8.13, 5.05, 5.74], [7.78, 1.28, 0.04], [3.92, 8.4, 5.64], [5.59, 9.4, 7.12], [2.16, 1.52, 4.83], [9.25, 1.57, 8.95], [8.1, 8.87, 6.88], [2.49, 8.96, 1.23], [3.17, 3.39, 3.81], [10.04, 10.0, 8.21], [6.79, 2.51, 8.93], [2.62, 1.78, 7.18], [5.96, 3.57, 0.18], [6.96, 2.07, 2.06], [0.71, 3.67, 3.9], [5.75, 8.12, 2.19], [10.83, 5.49, 5.55], [5.8, 1.92, 4.16], [5.6, 4.61, 5.12], [8.86, 0.13, 2.16], [8.73, 3.67, 7.85], [1.26, 9.11, 7.74], [4.15, 9.43, 3.39], [1.95, 9.75, 5.29], [2.23, 8.01, 3.5], [8.15, 1.38, 4.32], [2.67, 0.51, 0.67], [5.07, 9.96, 9.41], [8.6, 9.95, 4.53], [0.13, 2.57, 7.46], [7.49, 3.61, 3.9], [3.37, 6.67, 1.73], [4.7, 10.1, 1.08], [0.71, 7.19, 9.09], [3.86, 5.87, 6.34], [9.38, 6.65, 2.0], [10.09, 1.84, 0.58], [9.62, 5.72, 10.42], [6.34, 8.67, 4.68], [2.01, 3.38, 8.86], [2.73, 9.7, 9.87], [0.84, 0.39, 6.68], [3.22, 10.41, 7.57], [1.5, 2.63, 0.12], [8.35, 6.29, 7.8], [4.87, 6.07, 8.63], [10.53, 9.42, 5.83], [8.43, 3.49, 10.35], [5.15, 1.04, 7.75], [2.22, 4.52, 1.89], [9.46, 2.54, 2.76], [9.4, 10.6, 10.4], [9.46, 4.92, 3.64], [1.23, 5.16, 10.37], [2.45, 5.67, 8.24], [2.39, 5.55, 4.22], [7.62, 7.22, 0.5], [6.5, 4.69, 7.46], [10.61, 3.4, 9.7], [6.64, 8.01, 8.94], [2.66, 7.16, 10.3], [8.03, 8.59, 2.72], [4.3, 2.68, 5.83]]}}, "density": {"method": "The volume that VASP's r²SCAN gave after the learned potential's quench.", "known_error": "Against 31 measured amorphous metals it was 3% high on average, and its root-mean-square error in a change was 9%.", "g_per_cm3": 9.06}}